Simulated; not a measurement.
{"formula": "Y3Rh4", "space_group": "R-3", "property": "orbital make-up of the electronic states", "method": {"name": "r²SCAN, with Löwdin's projections of the states", "program": "our DFT code", "known_error": "In our tests on 61 crystals, our DFT code and VASP agreed within 0.05 eV on a centre and 1 point on a share nine times in ten, but another choice of orbitals often changes a share by 10 to 60% of itself, and typically moves a centre by 0.1 eV, or by 0.3 for an early metal's d and 0.7 for a metal's p."}, "notes": ["Our DFT code projects the states on free atoms' orbitals, made orthogonal by Löwdin's method, and our own script averages over energy, so counts and shares are approximate.", "A shell's centre is the mean energy of the middle 80% of its filled states, over all its element's atoms, and its marks are the means around their 10% and 90% points. Its count includes its share of the bonds, so a formally empty shell has one too.", "Energies are from the Fermi level, and states are counted down to −12 eV, or −17 for Y 4d. A shell may have gaps between its marks, so its centre is a mean and needn't be a level. Weight in a distant band can pull a mark far out, and the centre too.", "Densities of states are of both spins, and are converged to about 5%, except beside narrow peaks and in dips. Those at the Fermi level are averaged over about 0.1 eV, so beside a steep edge they take in its tail.", "The rest of the states lies in shells that aren't named, such as most elements' outer s, or in no orbital, as between the atoms. Most metals' empty p shells aren't projected on, so their neighbours' counts and shares take in part of that weight.", "The d shell of Y is wide enough to take in part of the neighbours' states, so its weight in the filled states and at the Fermi level can be too high."], "values": {"filled_shells": {"Y 4d": {"electrons_per_atom": 2.0, "centre_eV": -2.38, "lower_mark_eV": -3.6, "upper_mark_eV": -0.7}, "Rh 4d": {"electrons_per_atom": 8.5, "centre_eV": -2.03, "lower_mark_eV": -3.3, "upper_mark_eV": -0.7}}, "states_at_the_fermi_level_per_eV_per_atom": 0.54, "mean_states_per_eV_per_atom_in_ranges_from_the_fermi_level": {"−1.5 to 0 eV": 1.25, "−0.3 to 0 eV": 0.81, "0 to 0.3 eV": 0.33, "0 to 1.5 eV": 0.46}, "shares_at_the_fermi_level_percent": {"Rh 4d": 62, "Y 4d": 22, "the rest": 16}, "states_at_the_fermi_level_per_eV_per_atom_of_its_element": {"Y 4d": 0.27, "Rh 4d": 0.58}}, "structure": {"cell": {"a": 12.566, "c": 5.789}, "sites": [["Y", "18f", 0.0399, 0.2177, 0.2103], ["Rh", "3a", 0, 0, 0], ["Rh", "3b", 0, 0, 0.5], ["Rh", "18f", 0.0477, 0.2504, 0.6888]], "relaxed_in": "r²SCAN", "starting_structure": "a calculated one from the Alexandria database"}, "ground_state": {"method": "r²SCAN", "program": "our DFT code", "energy_above_hull_meV_per_atom": 80, "magnetic_order": "none"}, "notes_on_the_results": {"notes": ["Within 1.5 eV of the Fermi level the density of states, per eV and atom and averaged over about 0.1 eV, is highest (2.36) at the lower end of that range. Within 1.5 eV of the Fermi level it is lowest (0.26) at +0.25 eV."]}, "run_times": {"this_property": ["Our DFT code, r²SCAN single point with density of states (14 atoms, 7×7×7 k-mesh, 13×13×13 k-mesh for the density of states): 2.2 min on 16 vCPUs (Intel Xeon)."]}}